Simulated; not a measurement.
{"formula": "BaSrCuGe", "space_group": "R3m", "property": "plasma frequency and Fermi velocity", "method": {"name": "r²SCAN+rVV10", "program": "The DFT code and BoltzTraP2 26.3.1", "known_error": "In our tests on 28 metals, its plasma frequencies missed the measured ones by 13% in the median and were mostly too high, most of all in the magnets Fe and FeSn, at 1.7 and 2.6 times the measured."}, "notes": ["BoltzTraP2 interpolated the bands from 169 irreducible k-points. The sums over the Fermi surface are at 300 K, without spin–orbit coupling. The plasma frequency is Drude's, unscreened. All electrons are taken to have one mean free path λ, which isn't calculated. Correlations that make electrons heavier are left out."], "structure": {"cell": {"a": 4.347, "c": 25.379}, "sites": [["Ba", "3a", 0, 0, 0], ["Sr", "3a", 0, 0, 0.1654], ["Cu", "3a", 0, 0, 0.7539], ["Ge", "3a", 0, 0, 0.4192]], "relaxed_in": "r²SCAN+rVV10", "starting_structure": "a calculated one from the Alexandria database"}, "values": {"plasma_frequency_eV": 2.65, "rms_fermi_velocity_1e5_m_per_s": 3.76, "resistivity_times_mean_free_path_1e-16_ohm_m2": 27.9, "lowest_plasma_frequency_eV": 1.44, "highest_plasma_frequency_eV": 3.09, "resistivity_times_mean_free_path_along_best_axis_1e-16_ohm_m2": 21.3, "resistivity_times_mean_free_path_along_worst_axis_1e-16_ohm_m2": 73.5}, "ground_state": {"method": "r²SCAN+rVV10", "program": "dft", "energy_above_hull_meV_per_atom": 113, "magnetic_order": "none"}, "notes_on_the_results": {"notes": ["The plasma frequency is 3.09 eV in the ab plane and 1.44 along c, with a root mean square of 2.65. On their own k-mesh, these sums have 0.66 states per eV and atom at the Fermi level.", "The resistivity times λ is 21.3 × 10⁻¹⁶ Ω m² in the ab plane and 73.5 along c, with a harmonic mean of 27.9."]}, "run_times": {"this_property": ["r²SCAN+rVV10 single point with band energies, 2 runs (4 atoms, 392 k-points): 14 s (bands at 66 k-points) and 23 s (bands at 169 k-points) on 4 vCPUs (AMD EPYC).", "r²SCAN+rVV10 single point with band energies (4 atoms, 392 k-points, bands at 320 k-points): 17 s on 16 vCPUs (AMD EPYC).", "BoltzTraP2, band interpolation and Boltzmann transport, 2 runs (4 atoms, 4 bands): 4 s (66 irreducible k-points) and 4 s (169 irreducible k-points) on 4 vCPUs (AMD EPYC).", "Together these used 7.5 vCPU-minutes."]}}